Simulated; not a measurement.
{"material": "amorphous Al₆₄Na₂₆Si₁₀ oxide", "nominal_atomic_percent": {"Al": 27.95, "Na": 11.35, "O": 56.33, "Si": 4.37}, "how_its_cells_were_made": "The learned potential PET-MAD-S 1.6 cooled 6 melts of about 99 atoms (starting temperature 3300 to 3900 K) at 73 to 86 K/ps, with its pressure corrected to DFT's, to 45% of their starting temperature, and then to 300 K in a few ps. VASP, in r²SCAN+rVV10 without spin, then relaxed each glass's atoms and volume at 0 K. Springs kept the hot anions from pairing. So fast a quench leaves more disorder than a real glass has, and the composition may really crystallise or unmix.", "cell": "Number 2 of 6. One cell's values scatter about the glass's.", "atoms_in_the_cell": {"Al": 27, "Na": 11, "O": 56, "Si": 5}, "structure": {"method": "A learned potential's quench, last relaxed in r²SCAN+rVV10 by our DFT code.", "cubic_cell_side_angstrom": 10.771, "positions_angstrom": {"Al": [[3.94, 7.78, 0.05], [4.72, 5.11, 1.28], [1.48, 5.95, 6.12], [4.12, 3.63, 9.01], [7.77, 9.81, 10.31], [6.11, 1.63, 10.08], [0.9, 1.58, 2.0], [6.07, 0.77, 4.3], [0.69, 7.67, 2.11], [9.25, 0.01, 5.73], [0.95, 3.29, 8.65], [6.54, 7.61, 1.56], [9.73, 7.64, 5.06], [2.23, 3.68, 0.09], [0.16, 3.07, 6.02], [8.88, 2.21, 3.85], [10.39, 0.97, 8.35], [5.98, 3.72, 3.27], [8.98, 3.45, 9.66], [10.18, 5.68, 7.75], [0.91, 6.38, 10.22], [7.1, 7.04, 9.55], [7.7, 3.4, 1.19], [5.13, 6.3, 8.08], [5.33, 10.37, 1.33], [3.12, 6.02, 3.56], [9.12, 5.9, 1.15]], "Na": [[5.61, 9.34, 8.36], [3.52, 3.38, 5.33], [9.37, 9.99, 2.68], [6.73, 8.41, 5.3], [2.86, 0.24, 9.79], [9.82, 8.7, 8.0], [0.4, 4.3, 3.15], [6.81, 1.2, 7.42], [7.54, 4.67, 6.51], [3.76, 1.95, 2.44], [3.29, 9.24, 3.13]], "O": [[7.59, 2.57, 10.41], [3.89, 4.34, 10.73], [4.2, 6.98, 4.52], [7.58, 2.77, 2.81], [0.01, 6.39, 1.04], [2.88, 0.91, 5.62], [2.54, 2.75, 9.31], [5.21, 1.25, 0.74], [9.04, 4.32, 0.44], [0.97, 0.68, 0.54], [3.81, 10.49, 7.88], [10.42, 7.93, 3.49], [2.47, 7.06, 10.35], [5.16, 7.59, 6.85], [1.94, 5.27, 4.62], [5.5, 0.17, 5.87], [5.44, 10.49, 3.07], [4.01, 9.41, 0.67], [9.04, 0.6, 7.35], [4.12, 4.91, 7.86], [0.8, 4.52, 7.13], [1.04, 4.61, 9.94], [2.59, 7.1, 6.71], [0.51, 8.96, 0.94], [7.88, 8.51, 9.16], [0.66, 2.03, 7.36], [8.78, 5.44, 2.79], [2.28, 7.15, 2.53], [5.23, 7.39, 9.57], [9.41, 3.2, 5.21], [0.22, 10.29, 9.18], [6.82, 5.84, 8.35], [4.95, 6.86, 1.27], [6.74, 9.27, 0.95], [10.64, 6.69, 6.3], [7.99, 0.77, 4.58], [9.02, 9.08, 5.71], [0.14, 0.33, 5.17], [9.21, 10.39, 0.33], [1.9, 0.67, 3.18], [1.32, 2.68, 4.78], [5.31, 2.36, 4.12], [7.69, 6.74, 0.47], [8.36, 6.54, 5.21], [6.23, 4.29, 1.52], [7.03, 7.37, 3.18], [6.62, 4.92, 4.34], [10.11, 1.82, 2.7], [6.76, 0.15, 9.47], [1.78, 3.06, 1.61], [3.55, 9.24, 5.49], [10.5, 6.78, 9.02], [4.12, 4.67, 2.87], [10.33, 2.35, 9.49], [9.14, 4.36, 8.18], [5.39, 2.52, 8.8]], "Si": [[1.52, 1.05, 4.72], [3.84, 7.7, 5.9], [7.69, 6.03, 3.85], [0.04, 10.23, 0.05], [3.92, 10.62, 6.32]]}}, "density": {"method": "The volume that VASP's r²SCAN+rVV10 gave after the learned potential's quench.", "known_error": "It was 4% from the measured density (root mean square) in 45 oxide glasses and dense films.", "g_per_cm3": 2.68}, "thermal_conductivity": {"method": "Calculated by the harmonic theory of Allen and Feldman, in r²SCAN+rVV10 without spin, by our plane-wave PAW DFT code. That relaxed the cell's atoms again at its volume, to 0.003 eV/Å, and found its force constants by perturbation theory, at 500 eV and Γ. They were interpolated to 4×4×4 wavevectors, with the long-ranged forces of the Born charges. A mode's diffusivity sums its couplings to the others by the heat flux, and we gave that sum's delta function a Gaussian's standard deviation of 1.3 meV, which is four spacings of the lower half of the modes. The modes have Bose–Einstein statistics, and the structure is frozen at every temperature. Anharmonicity, the long free paths of sound waves, any electrons' heat and a film's interfaces are left out.", "known_error": "It usually reads low, and it failed its check on films. For about 55 bulk oxide glasses at room temperature, it gave a median 0.8 of the measured value, and 0.65 to 1.1 for eight in ten. About a quarter of those were measured as diffusivities, which we multiplied by our own heat capacities. For 19 oxide and nitride films the median was 0.8 too, but that range was 0.5 to 1.6, and it predicted the changes between one laboratory's films no better than assuming none. In–Zn and In–Ga–Zn oxides read 0.45 to 0.75, and no oxide of Hf or Zr could be checked. Other temperatures are nearly unchecked, and the cold values can be much lower still, as Si₃N₄'s was at 100 K.", "at_300_k_w_per_m_k": 1.05, "along_x_y_and_z_at_300_k_w_per_m_k": [1.04, 1.04, 1.07], "by_temperature_w_per_m_k": {"100 K": 0.507, "150 K": 0.721, "200 K": 0.868, "250 K": 0.972, "300 K": 1.05, "400 K": 1.15, "500 K": 1.21, "600 K": 1.24}}, "dielectric_response": {"method": "Perturbation theory in r²SCAN+rVV10 by our DFT code, on a shifted 2×2×2 mesh, with the ions' part from the harmonic modes at Γ. One soft mode can dominate that part in a cell.", "known_error": "These weren't themselves checked against measurements. In 356 oxide cells both constants were a median 2% above those of a method in VASP, whose static constant erred by about 25% against measured oxides. That one was 1.6 to 1.8 times too high for five of nine films with much La or Zr, and only 0.4 to 0.6 of the four highest measured constants, those of Nb₂O₅, SrTa₂O₆, LaLuO₃ and a bismuth borate.", "electronic_dielectric_constant": 2.49, "static_dielectric_constant": 7.22, "mean_born_charges_e": {"Al": 2.53, "Na": 1.1, "O": -1.71, "Si": 3.01}}, "run_times": ["r²SCAN+rVV10 relaxation, perturbation theory with a field and Allen–Feldman sums in our DFT code (99 atoms): 387 s on 16 vCPUs (AMD EPYC)."]}